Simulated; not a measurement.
{"formula": "CeHf2N4", "space_group": "Cmcm", "property": "Bader charges", "method": {"name": "r²SCAN, with Bader's analysis of the density", "program": "our DFT code", "known_error": "In our tests on over 100 crystals, our DFT code's and VASP's mean charges of an element differed by 0.01 e in the median, and by about 0.3 e at most, in perchlorates, where our DFT code's match a calculation with all the electrons."}, "notes": ["Sites are numbered by element in the order of the structure's list, and are given only where an element's atoms differ by 0.05 e or more.", "A Bader charge is not an oxidation state: in a salt it's usually smaller, and in an alloy it also counts how the atoms share the space.", "Our own script averages the atoms' charges, and gives any maximum of the density on a bond between two like atoms of a non-metal or metalloid to those atoms.", "Electrons between the atoms, as in an electride, count as an atom's unless the density has a maximum there.", "The values leave out spin–orbit coupling.", "The remaining notes are on the crystal's structure and ground state.", "r²SCAN leaves the 4f electron of trivalent Ce at the Fermi level, which can make an insulator a metal. A partly filled 4f shell has several states in r²SCAN, and a calculation can end in one that is up to 0.1 eV per atom above the lowest."], "caution": "The crystal's structure or ground state is in some doubt; see the notes after the results.", "values": {"mean_charges_e": {"Ce": 2.05, "Hf": 2.39, "N": -1.71}, "charges_of_unlike_sites_e": {"N1": -1.8, "N2": -1.61, "N3": -1.71}, "mean_basin_volumes_Å3": {"Ce": 15.6, "Hf": 10.5, "N": 13.4}}, "structure": {"cell": {"a": 3.213, "b": 10.578, "c": 10.611}, "sites": [["Ce", "4c", 0, 0.1093, 0.25], ["Hf", "8f", 0, 0.3665, 0.0672], ["N", "4a", 0, 0, 0], ["N", "4c", 0, 0.458, 0.25], ["N", "8f", 0, 0.2664, 0.6136]], "relaxed_in": "r²SCAN", "starting_structure": "a calculated one from the Alexandria database"}, "ground_state": {"method": "r²SCAN", "program": "our DFT code", "energy_above_hull_meV_per_atom": 4, "magnetic_order": "none"}, "notes_on_the_results": {"notes": ["The remaining notes are on the crystal's structure and ground state.", "The ground state's bands, in r²SCAN, touch or overlap only slightly, and that functional can close a real gap."]}, "run_times": {"this_property": ["Our DFT code, r²SCAN single point with Bader charges (14 atoms, 576 k-points): 27 s on 16 vCPUs (AMD EPYC)."]}}